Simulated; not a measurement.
{"material": "amorphous Zr₀.₇Al₀.₃O₁.₈₅ on GaN", "family": "amorphous insulators on GaN and silicon carbide", "design": {"channel": "GaN", "host": "Zr", "guest": "Al", "share": 0.3, "nitrogen": 0}, "what": "one periodic stack of amorphous Zr₀.₇Al₀.₃O₁.₈₅ and GaN(0001), with two interfaces", "formula": "Al12Ga120Zr28H18N120O83", "method": "Quenched from the melt with the learned potential PET-MAD, and partly relaxed in r²SCAN with the channel's inner planes held. The barriers use this stack's line-up, HSE06 edges for the channel, and dielectric-dependent PBE0 edges for the vibrating glass. The channel is two mirrored halves, whose backs are capped with hydrogen and face each other across a gap.", "check_against_measurements": {"summary": "Barriers for holes were compared with 18 photoemission values from three groups, mostly of simple oxides on GaN. A change of insulator within one group's values was 0.63 eV off, against 1.03 eV for predicting no change, but among the metal oxides alone it was hardly better than predicting no change. Barriers for electrons failed the same check (1.6 eV off, no better than no change), and oxynitrides, the interface's own dipole and the other properties are unchecked.", "properties": {"barrier for holes": {"bar": "missed, with an error in a change of 0.63 eV, where 0.5 was allowed and predicting no change gives 1.03", "least_change_taken_as_resolved": "0.65 eV"}}, "failed": {"barrier for electrons": "an error in a change of 1.63 eV, against a bar of 0.50 and 1.60 for predicting no change"}}, "caveats": ["The hybrid's gaps of these glasses can miss those of real films by about 2 eV either way. Silica's is 9.9 eV against a measured 8.9 (Afanas'ev and Stesmans, 2000), and MgO's barriers on GaN are 2.3 eV for holes and 0.1 for electrons, against a measured 1.2 and 2.8 (Supardan and colleagues, 2019)."], "caution": "Some of these results are doubtful; see the notes after them.", "against_photoemission": "This very pair wasn't compared. In the check's ZrO₂ on GaN, the insulator's conduction edge over the channel's valence edge is 0.32 eV below one group's measured value, and the barrier for holes is 0.75 eV above one group's measured value. This design may miss by another amount.", "quench_ps": 13.8, "barriers_ev": {"electrons": 1.547, "holes": 1.33}, "r2scan_gap_at_one_k_point_ev": 2.258, "largest_force_left_ev_angstrom": 0.05, "structure_from_learned_potential": {"lattice_angstrom": [[9.567, 5.524, 0.0], [-9.567, 5.524, 0.0], [0.0, 0.0, 46.103]], "sites_fractional": [["Ga", 0.0058, 0.5036, 0.608], ["Ga", 0.1721, 0.8382, 0.6055], ["Ga", 0.0041, 0.0003, 0.608], ["Ga", 0.1694, 0.3387, 0.6105], ["Ga", 0.3415, 0.6737, 0.6096], ["Ga", 0.3364, 0.1743, 0.6104], ["Ga", 0.5022, 0.5005, 0.6105], ["Ga", 0.6716, 0.8318, 0.6076], ["Ga", 0.4983, 0.0006, 0.606], ["Ga", 0.6722, 0.3367, 0.6079], ["Ga", 0.84, 0.6669, 0.6079], ["Ga", 0.8373, 0.169, 0.6071], ["N", 0.1743, 0.6705, 0.5945], ["N", 0.336, 0.0086, 0.5936], ["N", 0.1672, 0.1705, 0.5954], ["N", 0.3374, 0.5047, 0.5957], ["N", 0.5069, 0.8369, 0.5941], ["N", 0.5055, 0.3379, 0.5952], ["N", 0.6705, 0.6644, 0.595], ["N", 0.837, 0.0008, 0.5946], ["N", 0.6686, 0.1672, 0.5945], ["N", 0.838, 0.5009, 0.5936], ["N", 0.0034, 0.8354, 0.5934], ["N", 0.0029, 0.335, 0.5946], ["Ga", 0.1679, 0.6666, 0.5522], ["Ga", 0.3336, 0.0022, 0.5517], ["Ga", 0.167, 0.1676, 0.5529], ["Ga", 0.3339, 0.5005, 0.5531], ["Ga", 0.5006, 0.8331, 0.5519], ["Ga", 0.5006, 0.3341, 0.5528], ["Ga", 0.6667, 0.6653, 0.5526], ["Ga", 0.8339, 0.9999, 0.5521], ["Ga", 0.6671, 0.1671, 0.552], ["Ga", 0.8339, 0.5, 0.552], ["Ga", 0.9999, 0.8335, 0.5516], ["Ga", 0.0011, 0.3337, 0.5524], ["N", 0.0, 0.5, 0.5384], ["N", 0.1667, 0.8333, 0.5384], ["N", 0.0, 0.0, 0.5384], ["N", 0.1667, 0.3333, 0.5384], ["N", 0.3333, 0.6667, 0.5384], ["N", 0.3333, 0.1667, 0.5384], ["N", 0.5, 0.5, 0.5384], ["N", 0.6667, 0.8333, 0.5384], ["N", 0.5, 0.0, 0.5384], ["N", 0.6667, 0.3333, 0.5384], ["N", 0.8333, 0.6667, 0.5384], ["N", 0.8333, 0.1667, 0.5384], ["Ga", 0.0, 0.5, 0.4959], ["Ga", 0.1667, 0.8333, 0.4959], ["Ga", 0.0, 0.0, 0.4959], ["Ga", 0.1667, 0.3333, 0.4959], ["Ga", 0.3333, 0.6667, 0.4959], ["Ga", 0.3333, 0.1667, 0.4959], ["Ga", 0.5, 0.5, 0.4959], ["Ga", 0.6667, 0.8333, 0.4959], ["Ga", 0.5, 0.0, 0.4959], ["Ga", 0.6667, 0.3333, 0.4959], ["Ga", 0.8333, 0.6667, 0.4959], ["Ga", 0.8333, 0.1667, 0.4959], ["N", 0.1667, 0.6667, 0.482], ["N", 0.3333, 1.0, 0.482], ["N", 0.1667, 0.1667, 0.482], ["N", 0.3333, 0.5, 0.482], ["N", 0.5, 0.8333, 0.482], ["N", 0.5, 0.3333, 0.482], ["N", 0.6667, 0.6667, 0.482], ["N", 0.8333, 1.0, 0.482], ["N", 0.6667, 0.1667, 0.482], ["N", 0.8333, 0.5, 0.482], ["N", 0.0, 0.8333, 0.482], ["N", 1.0, 0.3333, 0.482], ["Ga", 0.1667, 0.6667, 0.4396], ["Ga", 0.3333, 1.0, 0.4396], ["Ga", 0.1667, 0.1667, 0.4396], ["Ga", 0.3333, 0.5, 0.4396], ["Ga", 0.5, 0.8333, 0.4396], ["Ga", 0.5, 0.3333, 0.4396], ["Ga", 0.6667, 0.6667, 0.4396], ["Ga", 0.8333, 1.0, 0.4396], ["Ga", 0.6667, 0.1667, 0.4396], ["Ga", 0.8333, 0.5, 0.4396], ["Ga", 0.0, 0.8333, 0.4396], ["Ga", 1.0, 0.3333, 0.4396], ["N", 0.0, 0.5, 0.4257], ["N", 0.1667, 0.8333, 0.4257], ["N", 0.0, 0.0, 0.4257], ["N", 0.1667, 0.3333, 0.4257], ["N", 0.3333, 0.6667, 0.4257], ["N", 0.3333, 0.1667, 0.4257], ["N", 0.5, 0.5, 0.4257], ["N", 0.6667, 0.8333, 0.4257], ["N", 0.5, 0.0, 0.4257], ["N", 0.6667, 0.3333, 0.4257], ["N", 0.8333, 0.6667, 0.4257], ["N", 0.8333, 0.1667, 0.4257], ["Ga", 0.0, 0.5, 0.3833], ["Ga", 0.1667, 0.8333, 0.3833], ["Ga", 0.0, 0.0, 0.3833], ["Ga", 0.1667, 0.3333, 0.3833], ["Ga", 0.3333, 0.6667, 0.3833], ["Ga", 0.3333, 0.1667, 0.3833], ["Ga", 0.5, 0.5, 0.3833], ["Ga", 0.6667, 0.8333, 0.3833], ["Ga", 0.5, 0.0, 0.3833], ["Ga", 0.6667, 0.3333, 0.3833], ["Ga", 0.8333, 0.6667, 0.3833], ["Ga", 0.8333, 0.1667, 0.3833], ["N", 0.1667, 0.6667, 0.3694], ["N", 0.3333, 1.0, 0.3694], ["N", 0.1667, 0.1667, 0.3694], ["N", 0.3333, 0.5, 0.3694], ["N", 0.5, 0.8333, 0.3694], ["N", 0.5, 0.3333, 0.3694], ["N", 0.6667, 0.6667, 0.3694], ["N", 0.8333, 1.0, 0.3694], ["N", 0.6667, 0.1667, 0.3694], ["N", 0.8333, 0.5, 0.3694], ["N", 0.0, 0.8333, 0.3694], ["N", 1.0, 0.3333, 0.3694], ["H", 0.3333, 1.0, 0.3472], ["H", 0.1667, 0.1667, 0.3472], ["H", 0.3333, 0.5, 0.3472], ["H", 0.5, 0.8333, 0.3472], ["H", 0.6667, 0.6667, 0.3472], ["H", 0.6667, 0.1667, 0.3472], ["H", 0.8333, 0.5, 0.3472], ["H", 0.0, 0.8333, 0.3472], ["H", 1.0, 0.3333, 0.3472], ["Ga", 0.0028, 0.5038, 0.0005], ["Ga", 0.1721, 0.8381, 0.9987], ["Ga", 0.0099, 0.0059, 0.9968], ["Ga", 0.1695, 0.3364, 0.0001], ["Ga", 0.3372, 0.6698, 0.0022], ["Ga", 0.3386, 0.1793, 0.9969], ["Ga", 0.5073, 0.5071, 0.9975], ["Ga", 0.6716, 0.8345, 0.9984], ["Ga", 0.502, 0.0037, 0.0008], ["Ga", 0.6676, 0.3365, 0.9995], ["Ga", 0.8356, 0.6651, 0.0011], ["Ga", 0.8396, 0.1717, 0.0072], ["N", 0.1684, 0.6709, 0.0143], ["N", 0.3362, 0.0089, 0.0129], ["N", 0.1705, 0.1696, 0.0136], ["N", 0.3383, 0.5018, 0.0133], ["N", 0.5086, 0.8398, 0.0142], ["N", 0.5041, 0.3392, 0.0134], ["N", 0.6704, 0.67, 0.0143], ["N", 0.8408, 0.0036, 0.0124], ["N", 0.6708, 0.1708, 0.0139], ["N", 0.8334, 0.4983, 0.0149], ["N", 0.0033, 0.8365, 0.0126], ["N", 0.0047, 0.3386, 0.0152], ["Ga", 0.1666, 0.6677, 0.0563], ["Ga", 0.3329, 0.0018, 0.0555], ["Ga", 0.1675, 0.1665, 0.0555], ["Ga", 0.3348, 0.4998, 0.0558], ["Ga", 0.5019, 0.8344, 0.0562], ["Ga", 0.4998, 0.3341, 0.0555], ["Ga", 0.6664, 0.6661, 0.056], ["Ga", 0.8345, 0.998, 0.0562], ["Ga", 0.6657, 0.1675, 0.057], ["Ga", 0.8329, 0.4995, 0.0565], ["Ga", 0.0008, 0.834, 0.0554], ["Ga", 0.0025, 0.3358, 0.0574], ["N", 0.0, 0.5, 0.0702], ["N", 0.1667, 0.8333, 0.0702], ["N", 0.0, 0.0, 0.0702], ["N", 0.1667, 0.3333, 0.0702], ["N", 0.3333, 0.6667, 0.0702], ["N", 0.3333, 0.1667, 0.0702], ["N", 0.5, 0.5, 0.0702], ["N", 0.6667, 0.8333, 0.0702], ["N", 0.5, 0.0, 0.0702], ["N", 0.6667, 0.3333, 0.0702], ["N", 0.8333, 0.6667, 0.0702], ["N", 0.8333, 0.1667, 0.0702], ["Ga", 0.0, 0.5, 0.1127], ["Ga", 0.1667, 0.8333, 0.1127], ["Ga", 0.0, 0.0, 0.1127], ["Ga", 0.1667, 0.3333, 0.1127], ["Ga", 0.3333, 0.6667, 0.1127], ["Ga", 0.3333, 0.1667, 0.1127], ["Ga", 0.5, 0.5, 0.1127], ["Ga", 0.6667, 0.8333, 0.1127], ["Ga", 0.5, 0.0, 0.1127], ["Ga", 0.6667, 0.3333, 0.1127], ["Ga", 0.8333, 0.6667, 0.1127], ["Ga", 0.8333, 0.1667, 0.1127], ["N", 0.1667, 0.6667, 0.1266], ["N", 0.3333, 1.0, 0.1266], ["N", 0.1667, 0.1667, 0.1266], ["N", 0.3333, 0.5, 0.1266], ["N", 0.5, 0.8333, 0.1266], ["N", 0.5, 0.3333, 0.1266], ["N", 0.6667, 0.6667, 0.1266], ["N", 0.8333, 1.0, 0.1266], ["N", 0.6667, 0.1667, 0.1266], ["N", 0.8333, 0.5, 0.1266], ["N", 0.0, 0.8333, 0.1266], ["N", 1.0, 0.3333, 0.1266], ["Ga", 0.1667, 0.6667, 0.169], ["Ga", 0.3333, 1.0, 0.169], ["Ga", 0.1667, 0.1667, 0.169], ["Ga", 0.3333, 0.5, 0.169], ["Ga", 0.5, 0.8333, 0.169], ["Ga", 0.5, 0.3333, 0.169], ["Ga", 0.6667, 0.6667, 0.169], ["Ga", 0.8333, 1.0, 0.169], ["Ga", 0.6667, 0.1667, 0.169], ["Ga", 0.8333, 0.5, 0.169], ["Ga", 0.0, 0.8333, 0.169], ["Ga", 1.0, 0.3333, 0.169], ["N", 0.0, 0.5, 0.1829], ["N", 0.1667, 0.8333, 0.1829], ["N", 0.0, 0.0, 0.1829], ["N", 0.1667, 0.3333, 0.1829], ["N", 0.3333, 0.6667, 0.1829], ["N", 0.3333, 0.1667, 0.1829], ["N", 0.5, 0.5, 0.1829], ["N", 0.6667, 0.8333, 0.1829], ["N", 0.5, 0.0, 0.1829], ["N", 0.6667, 0.3333, 0.1829], ["N", 0.8333, 0.6667, 0.1829], ["N", 0.8333, 0.1667, 0.1829], ["Ga", 0.0, 0.5, 0.2253], ["Ga", 0.1667, 0.8333, 0.2253], ["Ga", 0.0, 0.0, 0.2253], ["Ga", 0.1667, 0.3333, 0.2253], ["Ga", 0.3333, 0.6667, 0.2253], ["Ga", 0.3333, 0.1667, 0.2253], ["Ga", 0.5, 0.5, 0.2253], ["Ga", 0.6667, 0.8333, 0.2253], ["Ga", 0.5, 0.0, 0.2253], ["Ga", 0.6667, 0.3333, 0.2253], ["Ga", 0.8333, 0.6667, 0.2253], ["Ga", 0.8333, 0.1667, 0.2253], ["N", 0.1667, 0.6667, 0.2392], ["N", 0.3333, 1.0, 0.2392], ["N", 0.1667, 0.1667, 0.2392], ["N", 0.3333, 0.5, 0.2392], ["N", 0.5, 0.8333, 0.2392], ["N", 0.5, 0.3333, 0.2392], ["N", 0.6667, 0.6667, 0.2392], ["N", 0.8333, 1.0, 0.2392], ["N", 0.6667, 0.1667, 0.2392], ["N", 0.8333, 0.5, 0.2392], ["N", 0.0, 0.8333, 0.2392], ["N", 1.0, 0.3333, 0.2392], ["H", 0.3333, 1.0, 0.2613], ["H", 0.1667, 0.1667, 0.2613], ["H", 0.3333, 0.5, 0.2613], ["H", 0.5, 0.8333, 0.2613], ["H", 0.6667, 0.6667, 0.2613], ["H", 0.6667, 0.1667, 0.2613], ["H", 0.8333, 0.5, 0.2613], ["H", 0.0, 0.8333, 0.2613], ["H", 1.0, 0.3333, 0.2613], ["Zr", 0.6446, 0.1336, 0.6684], ["O", 0.3303, 0.5258, 0.6931], ["O", 0.6689, 0.493, 0.9156], ["O", 0.9005, 0.154, 0.7828], ["Zr", 0.8226, 0.9832, 0.6713], ["O", 0.6672, 0.915, 0.8277], ["O", 0.2655, 0.1518, 0.801], ["O", 0.8271, 0.8376, 0.7624], ["O", 0.9608, 0.5051, 0.8973], ["O", 0.2395, 0.8492, 0.9035], ["O", 0.3454, 0.672, 0.9074], ["Al", 0.0221, 0.828, 0.6607], ["O", 0.1187, 0.6361, 0.8444], ["O", 0.7748, 0.2577, 0.9199], ["Zr", 0.1282, 0.0296, 0.8323], ["O", 0.0496, 0.018, 0.9573], ["Al", 0.0726, 0.0008, 0.7204], ["O", 0.9839, 0.9607, 0.6483], ["Zr", 0.8115, 0.6917, 0.7201], ["O", 0.3743, 0.392, 0.9108], ["O", 0.8873, 0.6643, 0.6465], ["O", 0.2797, 0.4135, 0.755], ["O", 0.7099, 0.5628, 0.7566], ["Al", 0.7867, 0.2932, 0.7213], ["O", 0.1163, 0.5111, 0.731], ["Al", 0.5982, 0.1509, 0.934], ["O", 0.1012, 0.4804, 0.7907], ["O", 0.9756, 0.6975, 0.7483], ["O", 0.6223, 0.7392, 0.8962], ["O", 0.136, 0.3153, 0.9617], ["Zr", 0.1115, 0.4682, 0.6838], ["O", 0.3453, 0.942, 0.6982], ["Al", 0.0127, 0.4935, 0.8209], ["O", 0.6477, 0.966, 0.6874], ["Zr", 0.4281, 0.5795, 0.8889], ["Zr", 0.0687, 0.2961, 0.7457], ["O", 0.3528, 0.2401, 0.9582], ["O", 0.0061, 0.5036, 0.6474], ["O", 0.491, 0.6333, 0.7749], ["Zr", 0.4999, 0.4886, 0.747], ["O", 0.3387, 0.224, 0.6478], ["O", 0.0455, 0.1052, 0.7461], ["O", 0.1706, 0.3629, 0.6499], ["Zr", 0.344, 0.0546, 0.8865], ["O", 0.7871, 0.3621, 0.7542], ["O", 0.4923, 0.5188, 0.6506], ["Zr", 0.3121, 0.8114, 0.8363], ["O", 0.4368, 0.5077, 0.8406], ["O", 0.9289, 0.3337, 0.8409], ["O", 0.8197, 0.1419, 0.6477], ["Zr", 0.5057, 0.6685, 0.6754], ["O", 0.3601, 0.7107, 0.8059], ["Al", 0.0969, 0.9126, 0.9359], ["O", 0.5023, 0.0171, 0.9611], ["O", 0.1986, 0.9702, 0.743], ["Zr", 0.1849, 0.2317, 0.931], ["O", 0.1733, 0.8959, 0.8545], ["Zr", 0.1595, 0.7569, 0.7249], ["Zr", 0.2922, 0.3148, 0.6794], ["Al", 0.2643, 0.012, 0.7797], ["O", 0.4497, 0.1142, 0.7605], ["O", 0.776, 0.1017, 0.8703], ["O", 0.6149, 0.9578, 0.7653], ["O", 0.8309, 0.633, 0.9616], ["Zr", 0.7188, 0.6877, 0.9345], ["O", 0.3586, 0.9478, 0.8016], ["Zr", 0.4235, 0.3311, 0.8253], ["O", 0.1816, 0.8563, 0.6456], ["O", 0.6105, 0.2003, 0.7064], ["O", 0.0814, 0.89, 0.7978], ["O", 0.4557, 0.9784, 0.8599], ["Zr", 0.8901, 0.73, 0.7843], ["O", 0.0288, 0.8314, 0.6992], ["Zr", 0.3585, 0.8277, 0.9367], ["O", 0.377, 0.7264, 0.6493], ["Zr", 0.5438, 0.7066, 0.8167], ["O", 0.646, 0.3153, 0.9586], ["O", 0.4887, 0.1989, 0.9134], ["O", 0.7036, 0.3349, 0.6475], ["O", 0.447, 0.7364, 0.8554], ["O", 0.3142, 0.1779, 0.8556], ["Al", 0.5045, 0.3639, 0.9351], ["O", 0.8877, 0.3772, 0.6907], ["Al", 0.3147, 0.8405, 0.6657], ["O", 0.4735, 0.0024, 0.6463], ["O", 0.7204, 0.6696, 0.8148], ["Al", 0.5248, 0.0306, 0.782], ["O", 0.0666, 0.2694, 0.9005], ["O", 0.62, 0.3876, 0.835], ["O", 0.1836, 0.6848, 0.6866], ["Zr", 0.8014, 0.005, 0.7511], ["O", 0.8666, 0.5292, 0.8092], ["Zr", 0.6859, 0.358, 0.7874], ["O", 0.9579, 0.7725, 0.9159], ["O", 0.8531, 0.1791, 0.7271], ["Al", 0.8493, 0.4864, 0.6654], ["Zr", 0.9174, 0.2965, 0.8878], ["O", 0.8748, 0.6701, 0.8612], ["O", 0.7043, 0.8213, 0.96], ["Zr", 0.5968, 0.9188, 0.8769], ["Zr", 0.2782, 0.5981, 0.7681], ["O", 0.44, 0.3369, 0.7148], ["O", 0.7938, 0.549, 0.6952], ["O", 0.8759, 0.929, 0.7092], ["O", 0.6058, 0.6531, 0.713], ["O", 0.9726, 0.4827, 0.962], ["Zr", 0.3923, 0.1228, 0.7184], ["O", 0.3436, 0.693, 0.9638], ["O", 0.1927, 0.8552, 0.9582], ["O", 0.5437, 0.9814, 0.9123], ["O", 0.1065, 0.2903, 0.7025], ["O", 0.5033, 0.3694, 0.7836], ["Zr", 0.8301, 0.1209, 0.8238], ["Zr", 0.0406, 0.7093, 0.8826], ["O", 0.2158, 0.1179, 0.6987], ["O", 0.5433, 0.5231, 0.9577], ["O", 0.1863, 0.0546, 0.9102], ["O", 0.3032, 0.7755, 0.7514], ["Zr", 0.8341, 0.4697, 0.9351], ["Al", 0.7586, 0.5605, 0.8368], ["O", 0.6564, 0.1729, 0.803], ["O", 0.9781, 0.0718, 0.8352], ["O", 0.6865, 0.8149, 0.648]]}, "structure_after_r2scan": {"lattice_angstrom": [[9.567, 5.524, 0.0], [-9.567, 5.524, 0.0], [0.0, 0.0, 46.103]], "sites_fractional": [["Ga", 0.0013, 0.5, 0.6084], ["Ga", 0.1682, 0.8356, 0.6059], ["Ga", 0.0, 0.9974, 0.6083], ["Ga", 0.1651, 0.3355, 0.6104], ["Ga", 0.337, 0.6708, 0.6098], ["Ga", 0.3319, 0.1712, 0.6108], ["Ga", 0.4982, 0.4976, 0.6101], ["Ga", 0.6673, 0.829, 0.6081], ["Ga", 0.4943, 0.9976, 0.6068], ["Ga", 0.6675, 0.3336, 0.6075], ["Ga", 0.8359, 0.6633, 0.6079], ["Ga", 0.8335, 0.1662, 0.6073], ["N", 0.17, 0.6676, 0.5949], ["N", 0.3325, 0.0056, 0.594], ["N", 0.1635, 0.1676, 0.5956], ["N", 0.3335, 0.5023, 0.5957], ["N", 0.503, 0.8343, 0.5946], ["N", 0.5006, 0.3344, 0.5952], ["N", 0.6673, 0.6626, 0.5952], ["N", 0.8331, 0.9976, 0.5948], ["N", 0.6646, 0.164, 0.5946], ["N", 0.8345, 0.4981, 0.5936], ["N", 0.9998, 0.8325, 0.5937], ["N", 0.9992, 0.3324, 0.5946], ["Ga", 0.1674, 0.6663, 0.5523], ["Ga", 0.3334, 0.0019, 0.552], ["Ga", 0.1665, 0.1672, 0.553], ["Ga", 0.3332, 0.5003, 0.5531], ["Ga", 0.5003, 0.8331, 0.5522], ["Ga", 0.4997, 0.3336, 0.5528], ["Ga", 0.6665, 0.6654, 0.5526], ["Ga", 0.8335, 0.9995, 0.5523], ["Ga", 0.6665, 0.1665, 0.5521], ["Ga", 0.8337, 0.4998, 0.5519], ["Ga", 0.9996, 0.8333, 0.5518], ["Ga", 0.0006, 0.3334, 0.5524], ["N", 0.0, 0.5, 0.5384], ["N", 0.1667, 0.8333, 0.5384], ["N", 0.0, 0.0, 0.5384], ["N", 0.1667, 0.3333, 0.5384], ["N", 0.3333, 0.6667, 0.5384], ["N", 0.3333, 0.1667, 0.5384], ["N", 0.5, 0.5, 0.5384], ["N", 0.6667, 0.8333, 0.5384], ["N", 0.5, 0.0, 0.5384], ["N", 0.6667, 0.3333, 0.5384], ["N", 0.8333, 0.6667, 0.5384], ["N", 0.8333, 0.1667, 0.5384], ["Ga", 0.0, 0.5, 0.4959], ["Ga", 0.1667, 0.8333, 0.4959], ["Ga", 0.0, 0.0, 0.4959], ["Ga", 0.1667, 0.3333, 0.4959], ["Ga", 0.3333, 0.6667, 0.4959], ["Ga", 0.3333, 0.1667, 0.4959], ["Ga", 0.5, 0.5, 0.4959], ["Ga", 0.6667, 0.8333, 0.4959], ["Ga", 0.5, 0.0, 0.4959], ["Ga", 0.6667, 0.3333, 0.4959], ["Ga", 0.8333, 0.6667, 0.4959], ["Ga", 0.8333, 0.1667, 0.4959], ["N", 0.1667, 0.6667, 0.482], ["N", 0.3333, 1.0, 0.482], ["N", 0.1667, 0.1667, 0.482], ["N", 0.3333, 0.5, 0.482], ["N", 0.5, 0.8333, 0.482], ["N", 0.5, 0.3333, 0.482], ["N", 0.6667, 0.6667, 0.482], ["N", 0.8333, 1.0, 0.482], ["N", 0.6667, 0.1667, 0.482], ["N", 0.8333, 0.5, 0.482], ["N", 0.0, 0.8333, 0.482], ["N", 1.0, 0.3333, 0.482], ["Ga", 0.1667, 0.6667, 0.4396], ["Ga", 0.3333, 1.0, 0.4396], ["Ga", 0.1667, 0.1667, 0.4396], ["Ga", 0.3333, 0.5, 0.4396], ["Ga", 0.5, 0.8333, 0.4396], ["Ga", 0.5, 0.3333, 0.4396], ["Ga", 0.6667, 0.6667, 0.4396], ["Ga", 0.8333, 1.0, 0.4396], ["Ga", 0.6667, 0.1667, 0.4396], ["Ga", 0.8333, 0.5, 0.4396], ["Ga", 0.0, 0.8333, 0.4396], ["Ga", 1.0, 0.3333, 0.4396], ["N", 0.0, 0.5, 0.4257], ["N", 0.1667, 0.8333, 0.4257], ["N", 0.0, 0.0, 0.4257], ["N", 0.1667, 0.3333, 0.4257], ["N", 0.3333, 0.6667, 0.4257], ["N", 0.3333, 0.1667, 0.4257], ["N", 0.5, 0.5, 0.4257], ["N", 0.6667, 0.8333, 0.4257], ["N", 0.5, 0.0, 0.4257], ["N", 0.6667, 0.3333, 0.4257], ["N", 0.8333, 0.6667, 0.4257], ["N", 0.8333, 0.1667, 0.4257], ["Ga", 0.0, 0.5, 0.3833], ["Ga", 0.1667, 0.8333, 0.3833], ["Ga", 0.0, 0.0, 0.3833], ["Ga", 0.1667, 0.3333, 0.3833], ["Ga", 0.3333, 0.6667, 0.3833], ["Ga", 0.3333, 0.1667, 0.3833], ["Ga", 0.5, 0.5, 0.3833], ["Ga", 0.6667, 0.8333, 0.3833], ["Ga", 0.5, 0.0, 0.3833], ["Ga", 0.6667, 0.3333, 0.3833], ["Ga", 0.8333, 0.6667, 0.3833], ["Ga", 0.8333, 0.1667, 0.3833], ["N", 0.1667, 0.6667, 0.3694], ["N", 0.3333, 1.0, 0.3694], ["N", 0.1667, 0.1667, 0.3694], ["N", 0.3333, 0.5, 0.3694], ["N", 0.5, 0.8333, 0.3694], ["N", 0.5, 0.3333, 0.3694], ["N", 0.6667, 0.6667, 0.3694], ["N", 0.8333, 1.0, 0.3694], ["N", 0.6667, 0.1667, 0.3694], ["N", 0.8333, 0.5, 0.3694], ["N", 0.0, 0.8333, 0.3694], ["N", 1.0, 0.3333, 0.3694], ["H", 0.3333, 1.0, 0.3472], ["H", 0.1667, 0.1667, 0.3472], ["H", 0.3333, 0.5, 0.3472], ["H", 0.5, 0.8333, 0.3472], ["H", 0.6667, 0.6667, 0.3472], ["H", 0.6667, 0.1667, 0.3472], ["H", 0.8333, 0.5, 0.3472], ["H", 0.0, 0.8333, 0.3472], ["H", 1.0, 0.3333, 0.3472], ["Ga", 0.9977, 0.4998, 0.0005], ["Ga", 0.167, 0.8348, 0.9995], ["Ga", 0.0057, 0.0015, 0.997], ["Ga", 0.1646, 0.332, 0.0003], ["Ga", 0.3335, 0.6665, 0.0022], ["Ga", 0.3338, 0.1757, 0.9972], ["Ga", 0.5027, 0.5032, 0.9978], ["Ga", 0.6682, 0.8308, 0.9984], ["Ga", 0.4974, 0.9992, 0.0007], ["Ga", 0.6624, 0.3316, 0.9998], ["Ga", 0.8304, 0.6605, 0.001], ["Ga", 0.8373, 0.1696, 0.0067], ["N", 0.1644, 0.6674, 0.0142], ["N", 0.3323, 0.0056, 0.013], ["N", 0.1663, 0.1657, 0.0138], ["N", 0.3341, 0.4981, 0.0133], ["N", 0.5051, 0.8363, 0.0141], ["N", 0.4999, 0.3357, 0.0135], ["N", 0.6664, 0.6664, 0.0144], ["N", 0.8373, 0.0008, 0.0123], ["N", 0.6672, 0.1665, 0.0137], ["N", 0.8289, 0.4943, 0.015], ["N", 0.9982, 0.8321, 0.0128], ["N", 0.0015, 0.3364, 0.0155], ["Ga", 0.166, 0.6672, 0.0563], ["Ga", 0.3324, 0.0015, 0.0555], ["Ga", 0.167, 0.166, 0.0557], ["Ga", 0.3342, 0.4993, 0.0558], ["Ga", 0.5015, 0.834, 0.0562], ["Ga", 0.4993, 0.3338, 0.0556], ["Ga", 0.666, 0.6658, 0.056], ["Ga", 0.8342, 0.9979, 0.056], ["Ga", 0.6654, 0.1671, 0.0568], ["Ga", 0.8325, 0.4992, 0.0565], ["Ga", 0.9998, 0.8333, 0.0555], ["Ga", 0.002, 0.3355, 0.0574], ["N", 0.0, 0.5, 0.0702], ["N", 0.1667, 0.8333, 0.0702], ["N", 0.0, 0.0, 0.0702], ["N", 0.1667, 0.3333, 0.0702], ["N", 0.3333, 0.6667, 0.0702], ["N", 0.3333, 0.1667, 0.0702], ["N", 0.5, 0.5, 0.0702], ["N", 0.6667, 0.8333, 0.0702], ["N", 0.5, 0.0, 0.0702], ["N", 0.6667, 0.3333, 0.0702], ["N", 0.8333, 0.6667, 0.0702], ["N", 0.8333, 0.1667, 0.0702], ["Ga", 0.0, 0.5, 0.1127], ["Ga", 0.1667, 0.8333, 0.1127], ["Ga", 0.0, 0.0, 0.1127], ["Ga", 0.1667, 0.3333, 0.1127], ["Ga", 0.3333, 0.6667, 0.1127], ["Ga", 0.3333, 0.1667, 0.1127], ["Ga", 0.5, 0.5, 0.1127], ["Ga", 0.6667, 0.8333, 0.1127], ["Ga", 0.5, 0.0, 0.1127], ["Ga", 0.6667, 0.3333, 0.1127], ["Ga", 0.8333, 0.6667, 0.1127], ["Ga", 0.8333, 0.1667, 0.1127], ["N", 0.1667, 0.6667, 0.1266], ["N", 0.3333, 1.0, 0.1266], ["N", 0.1667, 0.1667, 0.1266], ["N", 0.3333, 0.5, 0.1266], ["N", 0.5, 0.8333, 0.1266], ["N", 0.5, 0.3333, 0.1266], ["N", 0.6667, 0.6667, 0.1266], ["N", 0.8333, 1.0, 0.1266], ["N", 0.6667, 0.1667, 0.1266], ["N", 0.8333, 0.5, 0.1266], ["N", 0.0, 0.8333, 0.1266], ["N", 1.0, 0.3333, 0.1266], ["Ga", 0.1667, 0.6667, 0.169], ["Ga", 0.3333, 1.0, 0.169], ["Ga", 0.1667, 0.1667, 0.169], ["Ga", 0.3333, 0.5, 0.169], ["Ga", 0.5, 0.8333, 0.169], ["Ga", 0.5, 0.3333, 0.169], ["Ga", 0.6667, 0.6667, 0.169], ["Ga", 0.8333, 1.0, 0.169], ["Ga", 0.6667, 0.1667, 0.169], ["Ga", 0.8333, 0.5, 0.169], ["Ga", 0.0, 0.8333, 0.169], ["Ga", 1.0, 0.3333, 0.169], ["N", 0.0, 0.5, 0.1829], ["N", 0.1667, 0.8333, 0.1829], ["N", 0.0, 0.0, 0.1829], ["N", 0.1667, 0.3333, 0.1829], ["N", 0.3333, 0.6667, 0.1829], ["N", 0.3333, 0.1667, 0.1829], ["N", 0.5, 0.5, 0.1829], ["N", 0.6667, 0.8333, 0.1829], ["N", 0.5, 0.0, 0.1829], ["N", 0.6667, 0.3333, 0.1829], ["N", 0.8333, 0.6667, 0.1829], ["N", 0.8333, 0.1667, 0.1829], ["Ga", 0.0, 0.5, 0.2253], ["Ga", 0.1667, 0.8333, 0.2253], ["Ga", 0.0, 0.0, 0.2253], ["Ga", 0.1667, 0.3333, 0.2253], ["Ga", 0.3333, 0.6667, 0.2253], ["Ga", 0.3333, 0.1667, 0.2253], ["Ga", 0.5, 0.5, 0.2253], ["Ga", 0.6667, 0.8333, 0.2253], ["Ga", 0.5, 0.0, 0.2253], ["Ga", 0.6667, 0.3333, 0.2253], ["Ga", 0.8333, 0.6667, 0.2253], ["Ga", 0.8333, 0.1667, 0.2253], ["N", 0.1667, 0.6667, 0.2392], ["N", 0.3333, 1.0, 0.2392], ["N", 0.1667, 0.1667, 0.2392], ["N", 0.3333, 0.5, 0.2392], ["N", 0.5, 0.8333, 0.2392], ["N", 0.5, 0.3333, 0.2392], ["N", 0.6667, 0.6667, 0.2392], ["N", 0.8333, 1.0, 0.2392], ["N", 0.6667, 0.1667, 0.2392], ["N", 0.8333, 0.5, 0.2392], ["N", 0.0, 0.8333, 0.2392], ["N", 1.0, 0.3333, 0.2392], ["H", 0.3333, 1.0, 0.2613], ["H", 0.1667, 0.1667, 0.2613], ["H", 0.3333, 0.5, 0.2613], ["H", 0.5, 0.8333, 0.2613], ["H", 0.6667, 0.6667, 0.2613], ["H", 0.6667, 0.1667, 0.2613], ["H", 0.8333, 0.5, 0.2613], ["H", 0.0, 0.8333, 0.2613], ["H", 1.0, 0.3333, 0.2613], ["Zr", 0.6383, 0.1337, 0.6686], ["O", 0.3146, 0.5104, 0.6932], ["O", 0.6537, 0.4807, 0.9161], ["O", 0.8787, 0.1352, 0.7833], ["Zr", 0.8124, 0.9786, 0.6714], ["O", 0.6435, 0.8978, 0.8282], ["O", 0.2433, 0.1346, 0.8013], ["O", 0.8075, 0.826, 0.7632], ["O", 0.9402, 0.4903, 0.8979], ["O", 0.2117, 0.8381, 0.9051], ["O", 0.3128, 0.6549, 0.9071], ["Al", 0.0115, 0.8211, 0.6609], ["O", 0.0942, 0.6188, 0.8442], ["O", 0.7551, 0.2418, 0.9201], ["Zr", 0.1052, 0.0118, 0.8326], ["O", 0.0413, 0.0077, 0.9575], ["Al", 0.0545, 0.9874, 0.7207], ["O", 0.9739, 0.9539, 0.6485], ["Zr", 0.7934, 0.6792, 0.72], ["O", 0.3566, 0.3821, 0.9115], ["O", 0.8768, 0.6575, 0.6469], ["O", 0.2596, 0.3984, 0.7553], ["O", 0.6901, 0.5532, 0.7565], ["Al", 0.7697, 0.2849, 0.722], ["O", 0.0951, 0.4923, 0.7309], ["Al", 0.5787, 0.1383, 0.934], ["O", 0.0776, 0.4609, 0.7907], ["O", 0.9565, 0.6855, 0.7483], ["O", 0.5944, 0.7232, 0.8976], ["O", 0.1187, 0.301, 0.9625], ["Zr", 0.0957, 0.4542, 0.6841], ["O", 0.3286, 0.9282, 0.6991], ["Al", 0.9883, 0.4753, 0.8207], ["O", 0.6483, 0.9744, 0.6892], ["Zr", 0.4012, 0.5657, 0.8892], ["Zr", 0.0477, 0.2797, 0.7462], ["O", 0.3398, 0.2325, 0.9585], ["O", 0.9933, 0.4935, 0.6478], ["O", 0.4695, 0.6195, 0.7747], ["Zr", 0.4797, 0.4756, 0.7472], ["O", 0.3272, 0.2121, 0.6486], ["O", 0.026, 0.0903, 0.7463], ["O", 0.1585, 0.3526, 0.6499], ["Zr", 0.3249, 0.0419, 0.8865], ["O", 0.7655, 0.3511, 0.7548], ["O", 0.4853, 0.511, 0.65], ["Zr", 0.2875, 0.7928, 0.836], ["O", 0.4142, 0.4926, 0.841], ["O", 0.9087, 0.3163, 0.841], ["O", 0.8112, 0.1368, 0.6475], ["Zr", 0.4907, 0.6524, 0.6752], ["O", 0.3354, 0.6905, 0.8062], ["Al", 0.0848, 0.9, 0.9352], ["O", 0.4883, 0.0053, 0.9612], ["O", 0.1802, 0.957, 0.7433], ["Zr", 0.167, 0.2181, 0.9315], ["O", 0.1494, 0.8781, 0.855], ["Zr", 0.1413, 0.7458, 0.7249], ["Zr", 0.2728, 0.2979, 0.68], ["Al", 0.2417, 0.9955, 0.7801], ["O", 0.4319, 0.1013, 0.761], ["O", 0.7538, 0.086, 0.8706], ["O", 0.594, 0.9414, 0.7654], ["O", 0.8165, 0.6203, 0.962], ["Zr", 0.7071, 0.6782, 0.9343], ["O", 0.3365, 0.9308, 0.8016], ["Zr", 0.3989, 0.3158, 0.8253], ["O", 0.1715, 0.848, 0.6462], ["O", 0.5936, 0.1904, 0.7068], ["O", 0.0596, 0.8724, 0.7982], ["O", 0.4289, 0.9592, 0.8601], ["Zr", 0.8663, 0.7134, 0.7843], ["O", 0.0127, 0.8195, 0.6993], ["Zr", 0.3383, 0.8147, 0.9368], ["O", 0.3662, 0.7184, 0.6499], ["Zr", 0.5206, 0.6898, 0.8167], ["O", 0.6322, 0.3024, 0.9591], ["O", 0.469, 0.187, 0.9136], ["O", 0.6911, 0.3302, 0.6473], ["O", 0.4236, 0.7207, 0.8555], ["O", 0.2919, 0.1617, 0.8556], ["Al", 0.4873, 0.3561, 0.9349], ["O", 0.8669, 0.3612, 0.6905], ["Al", 0.3029, 0.8307, 0.6663], ["O", 0.467, 0.996, 0.6472], ["O", 0.6962, 0.651, 0.8151], ["Al", 0.5028, 0.0127, 0.7821], ["O", 0.0466, 0.2556, 0.9013], ["O", 0.5941, 0.3689, 0.8352], ["O", 0.1707, 0.6728, 0.6871], ["Zr", 0.7805, 0.9908, 0.7508], ["O", 0.8418, 0.5092, 0.8098], ["Zr", 0.6593, 0.3368, 0.7878], ["O", 0.9377, 0.7609, 0.9162], ["O", 0.8372, 0.1729, 0.7289], ["Al", 0.8365, 0.4784, 0.6654], ["Zr", 0.8971, 0.2815, 0.8879], ["O", 0.8474, 0.6492, 0.8621], ["O", 0.6989, 0.814, 0.9601], ["Zr", 0.5742, 0.904, 0.8767], ["Zr", 0.255, 0.5809, 0.7682], ["O", 0.4209, 0.3224, 0.7154], ["O", 0.7787, 0.5369, 0.6954], ["O", 0.8591, 0.9159, 0.7094], ["O", 0.5885, 0.6403, 0.713], ["O", 0.9575, 0.4689, 0.9624], ["Zr", 0.3762, 0.1105, 0.7188], ["O", 0.3385, 0.6869, 0.9638], ["O", 0.1781, 0.8435, 0.959], ["O", 0.5188, 0.9677, 0.9119], ["O", 0.0862, 0.2738, 0.702], ["O", 0.4819, 0.3555, 0.7835], ["Zr", 0.8086, 0.1031, 0.8241], ["Zr", 0.0168, 0.6933, 0.8826], ["O", 0.198, 0.1026, 0.699], ["O", 0.5312, 0.5154, 0.958], ["O", 0.1684, 0.0444, 0.9099], ["O", 0.2791, 0.7595, 0.7523], ["Zr", 0.8164, 0.4541, 0.9358], ["Al", 0.7343, 0.5418, 0.8369], ["O", 0.6334, 0.1545, 0.8035], ["O", 0.9542, 0.0525, 0.8359], ["O", 0.6722, 0.8109, 0.6488]]}, "definitions": "The barrier for holes is the channel's valence edge less the insulator's, and that for electrons is the insulator's conduction edge less the channel's. By our own rule, the glass's valence edge passes over one filled level for every 20 anions, which in oxides usually puts it 0.2 to 0.7 eV under the highest, and with nitrogen can put it further. Its conduction edge passes over up to as many empty levels that are spread over fewer than ten atoms.", "notes_on_the_results": {"known_limit": "Against 12 measured cases on GaN and SiC, ten of this method's conduction edges were within about 0.8 eV, as often high as low. MgO's was about 3 eV too low, and that of an oxide of Al and Ti 1.5 eV too high. So a change in the barrier for electrons between insulators was no better than predicting none. "}, "run_times": ["r²SCAN and HSE06 on the channel's crystal (4 atoms): 11 s on 16 vCPUs (Intel Xeon).", "melt, quench and vibrations of the glass with PET-MAD, 6 runs (114 atoms): 1,701 to 1,749 s each on 4 vCPUs (AMD EPYC).", "r²SCAN relaxation of the glass in the DFT code, 6 runs (114 atoms): 88 to 669 s each on 16 vCPUs (AMD EPYC).", "levels of the glass in the DFT code, once with HSE06 and twice with dielectric-dependent PBE0, 6 runs (114 atoms): 209 to 320 s each on 16 vCPUs (AMD EPYC).", "melt and quench of the insulator on the channel with PET-MAD, 10 runs (291 atoms): 603 to 2,010 s each on 16 vCPUs (AMD EPYC, Intel Xeon).", "r²SCAN relaxation of the stack in the DFT code, 10 runs (381 atoms): 273 to 712 s each on 16 vCPUs (AMD EPYC)."]}